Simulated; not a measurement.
{"formula": "La3Co4Si4", "space_group": "I-43m", "property": "magnetic ground state among collinear orders", "method": {"name": "r²SCAN", "program": "dft", "known_error": "On metals of V to Ni other than oxides and halides in our tests, it told rightly whether a magnet has a net moment or is an antiferromagnet in 82 of 96, made strong magnets' net moments 14% too large on average, and gave moments to 13 of 22 that have no magnetic order. Its competing phases and elements may have used any of our builds. Put on one zero, their energies agreed within 0.13 meV per atom in nine of ten, but about one magnetic run in fifty ended in another state."}, "notes": ["The moments are spins alone, and a site's is that within a sphere whose radius is about 0.4 of its atom's shortest bond.", "r²SCAN puts the magnetic metals Cr, Fe and Co too low in energy beside many of their compounds, so one that has been made can seem unstable, most of all where that element is among its competing phases.", "Plain r²SCAN's moments in the antiferromagnetic metals that we tested were about right where the measured ones are large, but 1 to 2 μB too high where those are about 2 μB or less. Plain r²SCAN also gives moments, small or large, to many metals that have no magnetic order."], "caution": "Some of these results are doubtful; see the notes after them.", "structure": {"cell": {"a": 7.311}, "sites": [["La", "6b", 0, 0.5, 0.5], ["Co", "8c", 0.1308, 0.1308, 0.1308], ["Si", "8c", 0.3143, 0.3143, 0.3143]], "relaxed_in": "r²SCAN", "starting_structure": "a calculated one from the Alexandria database"}, "values": {"magnetic_order": "antiferromagnetic", "kind_of_order_is_decided_in_this_method": true, "net_moment_μB_per_formula_unit": 0.0, "site_moments_μB": {"Co": [0.96, -0.96]}, "list_of_orders": [{"order": "the ground state's order (spins opposed in none of the Co–Co pairs at 2.66 Å and all at 4.41 Å)", "energy_meV_per_magnetic_atom": -51}, {"order": "spins opposed in none of the Co–Co pairs at 2.66 Å and half at 4.41 Å", "energy_meV_per_magnetic_atom": -34}, {"order": "spins opposed in half of the Co–Co pairs at 2.66 Å and half at 4.41 Å (0.7 μB on Co)", "energy_meV_per_magnetic_atom": -1.8}, {"order": "parallel spins (0.5 μB on Co)", "energy_meV_per_magnetic_atom": 0}, {"order": "spins opposed in all of the Co–Co pairs at 2.66 Å and all at 4.41 Å (0.9 μB on only half of the Co)", "energy_meV_per_magnetic_atom": 13.9}]}, "ground_state": {"method": "r²SCAN", "program": "dft", "energy_above_hull_meV_per_atom": 45}, "notes_on_the_results": {"notes": ["By their coarse meshes of k-points, the list's energies can be several meV off.", "Learned potentials relaxed some other structures of this formula and put them higher, and DFT didn't calculate them, so one may still be lower.", "Spins are parallel out to 2.70 Å, and opposed in all of the Co–Co pairs at 4.41 Å and in none at 5.73 Å. The spins form (100) layers 1.7 to 1.9 Å apart, two up and two down.", "This is the lowest state found from eight collinear starts. The list's distances and energies, per Co, are from rougher runs with fewer k-points, on the structure relaxed from parallel spins. With the two compared states relaxed and with the full k-points, this state lies 55 meV per Co below parallel spins. The list leaves out further states, from +9.7 up."]}}